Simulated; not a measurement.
{"material": "amorphous SiO₂/largely crystalline HfO₂ with an oxide layer of 50% Ta and 50% Y, at 3.6×10¹⁴ cations/cm²", "family": "thinner and thicker dipole layers between amorphous silica and largely crystalline hafnia", "design": {"dopant": "Y", "codopant": "Ta", "share": 50, "cations": 4}, "added_cations_1e14_per_cm2": {"Ta": 1.81, "Y": 1.81}, "method": "Learned potentials made this structure. NEP89 quenched the two films, and PET-MAD relaxed them, and then, with every mass set to 25 u, melted the middle of the stack at 5000 K, held it at 3200 K for 4.5 ps, cooled it to 1400 K in 9 ps and then to 100 K, and relaxed it. r²SCAN at 500 eV (PAW, Γ point, dipole correction) then relaxed it for up to 12 steps, towards 0.12 eV/Å. Atoms tagged 0 stayed where the potentials put them, and those tagged 2 moved as one body. The undoped stacks' and crystalline oxides' values were calculated beforehand in the DFT code, with the same PAW files. A threshold shift is the vacuum step of a blank, which is the same stack with a layer of HfO₂, less this stack's. The blank's layer has as many cations as this one. What HSE06 adds to the blank is taken from a blank with eight. No cell was tested for whether bonds still join the silica to the hafnia.", "check_against_measurements": "At this dose the method failed its check. With La, Al and Y, mean shifts from the blank were 0.165 V off, where predicting no shift gives 0.166, though the three came out in the measured order. From the stack with no layer, which wasn't the check's zero, they were 0.05 V off. The measured values were interpolated or scaled from other doses, and the other elements and quantities are unchecked at this one. Measured with Ta alone, in other stacks: about +0.1 V from a cap of unknown dose (Sato et al., VLSI Symposium 2008). Measured with Y alone, in other stacks: −0.14 V for 0.1 nm of its oxide, and −0.22 V for 0.7 nm (Zheng et al., IEEE Transactions on Electron Devices, 2022).", "limits": "There is no silicon channel, gate metal or fixed charge, and the layer was put at the interface by hand. The potentials have no explicit long-range electrostatics. PET-MAD's energies favour large dipoles more than r²SCAN's do, so it probably exaggerates differences between layers. The slab's free faces can set its gap. The melt's height is fixed by an assumed volume for each oxide, which the added thickness mostly repeats.", "note": "This is one small glass. Its step scatters from glass to glass by 0.6 to 1.2 V, depending on the layer, so only the mean of many is a prediction. A state's shares are as the DFT code divides it among the atoms, and another division would give other shares.", "zero_of_the_shifts": "The blank only adds HfO₂ to HfO₂, which should shift nothing, yet its vacuum step lies 0.21 ± 0.05 V from that of the stack with no layer, for an unknown cause. So the zero of these shifts is unsure by about that much, and those from the blank were mostly more negative than the measured ones. This layer's mean shift is negative from the blank and positive from the stack with no layer, so the calculation doesn't show which way it moves a threshold.", "threshold_shift_of_all_cells_V": {"mean": -0.13, "standard_error": 0.082, "cells": 127, "mean_from_the_stack_with_no_layer": 0.084}, "r2SCAN": {"vacuum_step_hafnia_less_silica_eV": -0.406, "slab_gap_eV": 4.479, "highest_filled_state_shares": {"Si": 0.0, "O": 0.95, "Hf": 0.04, "Y": 0.0, "Ta": 0.0}, "lowest_empty_state_shares": {"Si": 0.02, "O": 0.35, "Hf": 0.07, "Y": 0.0, "Ta": 0.55}, "threshold_shift_V": -1.18, "largest_force_left_eV_per_angstrom": 0.025, "dopants": {"Ta": {"effective_coordination_number": 4.4, "oxygen_bond_angstrom": 1.881, "share_of_its_oxygens_on_Si": 0.44, "share_of_its_oxygens_on_Hf": 0.44}, "Y": {"effective_coordination_number": 4.05, "oxygen_bond_angstrom": 2.184, "share_of_its_oxygens_on_Si": 0.4, "share_of_its_oxygens_on_Hf": 0.7}}, "Si_O_Si_bridges": 43, "oxygens_on_one_Si": 9, "O_O_bonds": 0}, "structure_from_the_learned_potentials": {"cell_angstrom": [10.5, 10.5, 28.0], "elements": "Si Si Si Si O Si O O O O O O O O Si O Si O O O O Si Si O Si O Si Si O Si O Si O O Si O O Si Si O Si O O O Si O Si O O O O O O O O Si O O O Si O O O O O O Si O O O Si O O O O Hf Hf Hf O O Hf O Hf O Hf O O Hf O O Hf Hf O O Hf Hf O O Hf Hf O O O O Hf O O Hf O Hf O O Hf O O O O O O O Hf O O O O Hf Hf O O O O O Hf Hf O O O O O O O O Hf Hf Y O O O Ta Y O Ta O O O O", "tags": "101101010100101010011001100100000010100100011100110111110010110101011110122222222111122111122121111111221112212121212212111211212211122212122222111111111111", "positions_angstrom": [[5.506, 10.399, 11.791], [0.029, 0.477, 6.333], [2.758, 3.249, 11.32], [1.204, 1.306, 9.959], [0.359, 4.674, 5.694], [9.062, 2.634, 11.181], [9.82, 3.483, 7.716], [8.499, 1.235, 11.779], [0.684, 6.24, 7.904], [6.956, 9.64, 12.034], [0.181, 1.954, 5.682], [3.672, 9.9, 7.985], [1.706, 9.824, 12.276], [10.15, 7.222, 5.705], [4.206, 4.063, 9.589], [7.643, 7.976, 5.783], [10.072, 6.626, 9.014], [6.54, 6.491, 7.581], [8.519, 3.264, 5.413], [5.146, 10.445, 10.195], [4.586, 0.246, 15.219], [5.299, 6.483, 8.593], [2.772, 0.63, 7.384], [2.067, 3.846, 12.656], [8.453, 10.119, 11.537], [7.267, 3.893, 7.635], [9.726, 9.904, 8.854], [1.228, 4.504, 13.921], [4.418, 3.445, 8.084], [9.18, 8.419, 6.21], [9.658, 9.838, 5.534], [4.358, 3.107, 6.514], [4.987, 6.878, 5.502], [2.139, 1.494, 8.612], [8.805, 4.893, 13.602], [1.559, 10.446, 6.542], [4.41, 9.408, 12.461], [0.732, 6.16, 6.274], [6.57, 6.749, 5.993], [5.258, 8.012, 9.153], [3.713, 6.039, 6.165], [9.44, 8.628, 7.829], [3.912, 6.239, 7.769], [4.405, 3.223, 11.012], [4.297, 9.3, 9.367], [2.752, 7.521, 12.745], [8.556, 4.02, 8.59], [9.779, 0.637, 7.778], [5.504, 1.281, 12.636], [0.213, 0.668, 13.969], [2.232, 6.563, 5.772], [10.487, 2.328, 10.42], [5.245, 5.331, 9.712], [9.58, 9.38, 12.414], [8.198, 3.252, 9.952], [0.428, 9.764, 13.281], [7.074, 5.351, 5.342], [8.817, 5.601, 8.913], [7.78, 6.116, 13.486], [9.993, 3.36, 6.105], [10.295, 7.608, 10.15], [2.275, 1.703, 11.122], [3.708, 4.437, 5.817], [0.552, 10.316, 9.753], [3.584, 1.677, 6.425], [10.39, 5.346, 13.516], [7.146, 3.866, 6.011], [2.585, 4.232, 9.965], [3.074, 8.791, 10.302], [8.508, 9.907, 9.917], [2.948, 8.883, 11.908], [5.812, 2.971, 5.78], [4.6, 2.574, 18.419], [0.84, 6.492, 22.605], [7.843, 6.492, 22.598], [4.343, 10.373, 21.127], [6.092, 2.538, 22.228], [7.842, 10.375, 21.129], [6.092, 4.008, 20.835], [9.595, 6.536, 20.642], [9.592, 2.537, 22.234], [6.083, 10.298, 17.215], [4.355, 9.286, 16.784], [7.855, 9.213, 15.064], [0.78, 9.31, 17.319], [6.094, 6.536, 20.642], [9.593, 4.008, 20.844], [4.238, 4.044, 17.129], [4.318, 7.86, 18.291], [4.351, 5.375, 18.952], [7.89, 9.226, 17.034], [7.843, 5.123, 21.125], [7.838, 3.685, 22.655], [0.878, 5.356, 18.978], [0.843, 5.125, 21.13], [8.025, 4.239, 17.073], [7.57, 2.589, 18.212], [6.115, 5.06, 16.984], [0.907, 3.991, 17.298], [2.631, 1.39, 18.493], [9.705, 5.391, 17.048], [2.571, 2.778, 17.026], [2.589, 1.288, 20.645], [2.591, 9.261, 20.844], [9.566, 1.468, 18.518], [0.838, 2.59, 18.792], [0.784, 0.103, 18.946], [0.84, 10.375, 21.13], [6.094, 1.285, 20.645], [6.104, 6.655, 18.381], [2.589, 6.539, 20.647], [9.663, 8.132, 16.988], [4.342, 5.124, 21.126], [2.19, 7.877, 16.604], [4.344, 6.49, 22.6], [2.252, 5.632, 14.54], [9.592, 9.26, 20.839], [4.343, 3.683, 22.653], [4.289, 0.131, 19.032], [6.093, 9.257, 20.838], [6.106, 1.222, 18.614], [7.947, 0.126, 18.988], [7.787, 7.841, 18.654], [0.842, 1.242, 22.605], [9.652, 2.852, 16.995], [9.606, 6.769, 18.531], [2.592, 2.537, 22.23], [0.91, 7.921, 18.801], [7.841, 8.934, 22.655], [0.839, 8.935, 22.656], [2.594, 10.38, 17.077], [4.805, 3.206, 15.324], [2.592, 6.702, 18.502], [2.591, 7.787, 22.232], [4.343, 8.932, 22.654], [0.843, 3.685, 22.658], [4.206, 8.057, 15.026], [7.843, 1.242, 22.604], [7.882, 5.338, 18.903], [4.342, 1.241, 22.599], [2.592, 4.01, 20.841], [9.592, 1.288, 20.648], [6.093, 7.786, 22.228], [9.591, 7.786, 22.228], [6.628, 7.774, 14.345], [0.798, 3.505, 15.103], [8.915, 3.637, 12.453], [0.898, 8.644, 14.427], [5.501, 1.654, 14.539], [9.424, 1.916, 15.009], [9.648, 0.223, 16.882], [2.434, 7.47, 14.654], [2.611, 5.282, 17.067], [7.215, 1.574, 15.124], [8.411, 4.066, 14.974], [6.314, 7.774, 16.591]]}, "structure_after_r2SCAN": {"cell_angstrom": [10.5, 10.5, 28.0], "elements": "Si Si Si Si O Si O O O O O O O O Si O Si O O O O Si Si O Si O Si Si O Si O Si O O Si O O Si Si O Si O O O Si O Si O O O O O O O O Si O O O Si O O O O O O Si O O O Si O O O O Hf Hf Hf O O Hf O Hf O Hf O O Hf O O Hf Hf O O Hf Hf O O Hf Hf O O O O Hf O O Hf O Hf O O Hf O O O O O O O Hf O O O O Hf Hf O O O O O Hf Hf O O O O O O O O Hf Hf Y O O O Ta Y O Ta O O O O", "tags": "101101010100101010011001100100000010100100011100110111110010110101011110122222222111122111122121111111221112212121212212111211212211122212122222111111111111", "positions_angstrom": [[5.57, 10.251, 11.72], [0.029, 0.477, 6.333], [2.831, 3.118, 11.264], [1.244, 1.212, 9.952], [0.359, 4.674, 5.694], [9.117, 2.526, 11.128], [9.82, 3.483, 7.716], [8.577, 1.134, 11.78], [0.684, 6.24, 7.904], [7.021, 9.5, 11.987], [0.181, 1.954, 5.682], [3.672, 9.9, 7.985], [1.774, 9.614, 12.143], [10.15, 7.222, 5.705], [4.232, 4.042, 9.585], [7.643, 7.976, 5.783], [10.099, 6.586, 9.05], [6.54, 6.491, 7.581], [8.519, 3.264, 5.413], [5.195, 10.39, 10.14], [4.813, -0.028, 15.134], [5.299, 6.483, 8.593], [2.772, 0.63, 7.384], [2.142, 3.691, 12.586], [8.523, 10.014, 11.552], [7.267, 3.893, 7.635], [9.726, 9.904, 8.854], [1.365, 4.335, 13.869], [4.418, 3.445, 8.084], [9.18, 8.419, 6.21], [9.658, 9.838, 5.534], [4.358, 3.107, 6.514], [4.987, 6.878, 5.502], [2.139, 1.494, 8.612], [8.955, 4.71, 13.559], [1.559, 10.446, 6.542], [4.47, 9.24, 12.338], [0.732, 6.16, 6.274], [6.57, 6.749, 5.993], [5.33, 8.013, 9.112], [3.713, 6.039, 6.165], [9.44, 8.628, 7.829], [3.912, 6.239, 7.769], [4.469, 3.134, 10.949], [4.332, 9.266, 9.32], [2.851, 7.302, 12.591], [8.556, 4.02, 8.59], [9.779, 0.637, 7.778], [5.592, 1.137, 12.536], [0.45, 0.527, 13.838], [2.232, 6.563, 5.772], [10.535, 2.228, 10.378], [5.236, 5.334, 9.719], [9.659, 9.266, 12.403], [8.24, 3.174, 9.919], [0.566, 9.587, 13.218], [7.074, 5.351, 5.342], [8.817, 5.601, 8.913], [7.905, 5.894, 13.398], [9.993, 3.36, 6.105], [10.344, 7.524, 10.213], [2.343, 1.569, 11.094], [3.708, 4.437, 5.817], [0.593, 10.232, 9.706], [3.584, 1.677, 6.425], [10.53, 5.202, 13.518], [7.146, 3.866, 6.011], [2.612, 4.148, 9.955], [3.116, 8.662, 10.19], [8.536, 9.859, 9.924], [3.019, 8.683, 11.796], [5.812, 2.971, 5.78], [4.841, 2.158, 18.232], [1.099, 6.058, 22.42], [8.102, 6.058, 22.413], [4.602, 9.939, 20.942], [6.351, 2.103, 22.043], [8.101, 9.941, 20.944], [6.351, 3.574, 20.65], [9.854, 6.102, 20.457], [9.85, 2.103, 22.049], [6.364, 9.956, 17.034], [4.619, 8.995, 16.726], [8.062, 8.903, 14.904], [0.998, 8.935, 17.134], [6.352, 6.102, 20.457], [9.852, 3.574, 20.658], [4.459, 3.69, 17.007], [4.547, 7.459, 18.122], [4.588, 4.972, 18.785], [8.139, 8.849, 16.869], [8.102, 4.689, 20.94], [8.097, 3.251, 22.47], [1.131, 4.959, 18.814], [1.102, 4.691, 20.945], [8.253, 3.878, 16.974], [7.823, 2.203, 18.095], [6.348, 4.688, 16.851], [1.14, 3.62, 17.157], [2.862, 1.002, 18.309], [9.943, 5.024, 16.909], [2.805, 2.406, 16.868], [2.848, 0.854, 20.46], [2.85, 8.827, 20.659], [9.812, 1.068, 18.348], [1.082, 2.184, 18.626], [1.022, -0.299, 18.767], [1.099, 9.941, 20.945], [6.353, 0.851, 20.46], [6.333, 6.277, 18.216], [2.848, 6.105, 20.462], [9.892, 7.754, 16.821], [4.601, 4.69, 20.941], [2.376, 7.482, 16.465], [4.603, 6.056, 22.415], [2.447, 5.422, 14.436], [9.85, 8.825, 20.654], [4.602, 3.248, 22.468], [4.544, -0.313, 18.795], [6.352, 8.823, 20.653], [6.371, 0.853, 18.446], [8.203, -0.286, 18.804], [8.02, 7.441, 18.483], [1.101, 0.808, 22.42], [9.873, 2.497, 16.864], [9.849, 6.399, 18.37], [2.851, 2.103, 22.045], [1.139, 7.54, 18.641], [8.1, 8.5, 22.47], [1.098, 8.501, 22.471], [2.807, 10.01, 16.894], [4.969, 2.962, 15.156], [2.813, 6.324, 18.339], [2.85, 7.353, 22.047], [4.602, 8.498, 22.469], [1.101, 3.251, 22.473], [4.39, 7.812, 14.882], [8.101, 0.808, 22.419], [8.13, 4.945, 18.754], [4.6, 0.806, 22.414], [2.851, 3.576, 20.656], [9.851, 0.854, 20.463], [6.352, 7.352, 22.043], [9.85, 7.352, 22.043], [6.748, 7.524, 14.21], [0.978, 3.275, 14.999], [9.068, 3.536, 12.368], [1.09, 8.5, 14.374], [5.676, 1.402, 14.446], [9.582, 1.657, 14.876], [9.885, -0.139, 16.693], [2.62, 7.26, 14.528], [2.843, 4.912, 16.903], [7.394, 1.333, 15.036], [8.586, 3.816, 14.878], [6.528, 7.433, 16.437]]}, "run_times": ["melt and quench of 2 cells with the learned potential PET-MAD, 64 runs (156 atoms): 2,221 to 5,518 s each on 4 vCPUs (AMD EPYC, Intel Xeon).", "r²SCAN relaxation, 127 runs (156 atoms): 96 to 543 s each on 16 vCPUs (AMD EPYC, Intel Xeon).", "HSE06 single point, 4 runs (156 atoms): 345 to 803 s each on 16 vCPUs (AMD EPYC, Intel Xeon)."]}